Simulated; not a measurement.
{"formula": "Na2CeSbS4", "space_group": "P2/m", "property": "relaxed structure and formation energy", "method": {"name": "r²SCAN", "program": "dft", "known_error": "On compounds other than oxides and halides in our tests, it missed measured formation enthalpies by 0.06 eV per atom and volumes by 1.6% on average. Its competing phases and elements may have used any of our builds. Put on one zero, their energies agreed within 0.13 meV per atom in nine of ten, but about one magnetic run in fifty ended in another state."}, "notes": ["A learned potential took the relaxation's first steps, and DFT finished it. No distortion of lower symmetry was looked for, except any that an order of spins or orbitals brings, so the crystal may be unstable against one.", "The values with spin–orbit coupling rest on a further run, with no atom moved and the spins started along c. All the others leave it out.", "The hull is built from a list of measured and predicted phases of these elements, in the same method. Most of those were relaxed by a learned potential and then loosely by DFT, which in a few left the potential's cell as it was.", "A label such as Na1 counts that element's sites, in the structure's order.", "The formation energy is relative to bcc Na, fcc Ce, rhombohedral Sb and orthorhombic S₈.", "Our list of phases has no other structure of this formula, so none was compared.", "r²SCAN leaves the 4f electron of trivalent Ce at the Fermi level, which can make an insulator a metal. A partly filled 4f shell has several states in r²SCAN, and a calculation can end in one that is up to 0.1 eV per atom above the lowest.", "Its gap is called direct or indirect in the zone of the magnetic cell, which is twice as large as the crystal's primitive cell and folds its bands.", "Beside the open 4f shell of trivalent Ce, Eu or Yb, the gap in r²SCAN usually opens at the 4f levels, and was 4 to 8 times too narrow in our tests on five oxides.", "r²SCAN can choose the wrong magnetic order, or give one to a crystal that really has none.", "The moment on Ce is the spin alone, without the orbital moment, which opposes the spin and is usually larger."], "caution": "Some of these results are doubtful; see the notes after them.", "structure": {"cell": {"a": 7.037, "b": 4.072, "c": 7.071, "beta": 109.45}, "sites": [["Na", "1a", 0, 0, 0], ["Na", "1f", 0, 0.5, 0.5], ["Ce", "1e", 0.5, 0.5, 0], ["Sb", "1g", 0.5, 0, 0.5], ["S", "2m", 0.2658, 0, 0.747], ["S", "2n", 0.2675, 0.5, 0.2624]], "relaxed_in": "r²SCAN", "before_relaxation": {"source": "a calculated one from the Alexandria database", "space_group": "P2/m", "cell": {"a": 7.056, "b": 4.107, "c": 7.06, "beta": 109.47}, "sites": [["Na", "1a", 0, 0, 0], ["Na", "1f", 0, 0.5, 0.5], ["Ce", "1e", 0.5, 0.5, 0], ["Sb", "1g", 0.5, 0, 0.5], ["S", "2m", 0.2692, 0, 0.7517], ["S", "2n", 0.2703, 0.5, 0.2611]]}}, "values": {"formation_energy_eV_per_atom": -1.418, "energy_above_hull_meV_per_atom": 33, "cohesive_energy_eV_per_atom": 3.98, "band_gap_eV": 0.5, "gap_is_direct": false, "least_direct_gap_eV": 0.52, "density_g_per_cm3": 3.79, "volume_Å3_per_atom": 23.88, "magnetic_order": "antiferromagnetic", "kind_of_order_is_decided_in_this_method": false, "net_moment_μB_per_formula_unit": 0.0, "formation_energy_with_spin_orbit_eV_per_atom": -1.412, "band_gap_with_spin_orbit_eV": 0.44, "dimensions_of_bonding": 3, "is_polar": false, "nearest_neighbours_Å": {"Sb–S": 2.77, "Ce–S": 2.85, "Na–S": 2.91}, "neighbours": {"Na1": "6 S (4 at 2.97 and 2 at 2.99 Å) [NaS₆ octahedron, angles 87 to 93°]", "Na2": "6 S (2 at 2.91 and 4 at 2.92 Å) [NaS₆ octahedron, angles 86 to 94°]", "Ce": "6 S at 2.85 Å [CeS₆ octahedron, angles 86 to 94°]", "Sb": "6 S (2 at 2.77 and 4 at 2.80 Å) [SbS₆ octahedron, angles 87 to 93°]", "S1": "1 Sb at 2.77 Å, 2 Ce at 2.85 Å and 3 Na (2 at 2.92 and 1 at 2.99 Å)", "S2": "2 Sb at 2.80 Å, 1 Ce at 2.85 Å and 3 Na (1 at 2.91 and 2 at 2.97 Å)"}, "lowest_mixture_of_other_formulas": [{"formula": "NaCeS2", "space_group": "R-3m", "share_of_atoms": 0.5, "formation_energy_eV_per_atom": -2.094, "structure_is_from": "the Materials Project"}, {"formula": "NaSbS2", "space_group": "C2/c", "share_of_atoms": 0.5, "formation_energy_eV_per_atom": -0.808, "structure_is_from": "the Materials Project"}], "energy_above_that_mixture_meV_per_atom": 33}, "notes_on_the_results": {"notes": ["The lowest orders that were compared lie within 1 meV per magnetic atom of each other, so in this method the crystal would order only below about 10 K, if at all, unless other pairs of spins couple more strongly.", "Through its 6 S, Na1 shares edges with 6 Na, 4 Ce and 2 Sb, and corners with 6 Sb. Through its 6 S, Na2 shares edges with 6 Na, 2 Ce and 4 Sb, and corners with 6 Ce. Through its 6 S, Ce shares edges with 6 Na, 2 Ce and 4 Sb, and corners with 6 Na. Through its 6 S, Sb shares edges with 6 Na, 4 Ce and 2 Sb, and corners with 6 Na.", "The magnetic order is undecided, since the lowest states are too close to rank with confidence.", "The gap depends on the order: in r²SCAN and on the same k-points, another state, with a net moment of 1.0 μB per formula unit, has a gap that is 0.06 eV narrower."]}, "run_times": {"relaxation_and_ground_state": ["r²SCAN single point, 4 runs (8 atoms, spin-polarised): from 66 s (96 k-points, light settings) to 85 s (54 k-points) on 4 vCPUs (Intel Xeon), summing to 5.0 min.", "r²SCAN single point, 11 runs (spin-polarised): from 15 s (16 atoms, 48 k-points, light settings) to 95 s (16 atoms, 120 k-points) on 16 vCPUs (Intel Xeon), summing to 6.1 min.", "r²SCAN relaxation (8 atoms, 96 k-points, spin-polarised, 6 steps): 97 s on 16 vCPUs (Intel Xeon).", "r²SCAN single point (8 atoms, 96 k-points, light settings): 17 s on 4 vCPUs (Intel Xeon).", "r²SCAN single point with band energies, 3 runs (16 atoms, spin-polarised): from 35 s (36 k-points, bands at 11 k-points) to 88 s (120 k-points, bands at 122 k-points) on 16 vCPUs (Intel Xeon), summing to 3.1 min.", "r²SCAN+SOC single point with band energies (16 atoms, 36 k-points, bands at 11 k-points): 7.4 min on 16 vCPUs (Intel Xeon).", "Together these used 5.2 vCPU-hours."]}}